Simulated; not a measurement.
{"formula": "BaCaNiF7", "space_group": "P2_1/c", "property": "Bader charges", "method": {"name": "r²SCAN+U (U = 2.4 eV on Ni), with Bader's analysis of the density", "program": "our DFT code", "known_error": "In our tests on over 100 crystals, our DFT code's and VASP's mean charges of an element differed by 0.01 e in the median, and by about 0.3 e at most, in perchlorates, where our DFT code's match a calculation with all the electrons."}, "notes": ["Sites are numbered by element in the order of the structure's list, and are given only where an element's atoms differ by 0.05 e or more.", "A Bader charge is not an oxidation state: in a salt it's usually smaller, and in an alloy it also counts how the atoms share the space.", "Our own script averages the atoms' charges, and gives any maximum of the density on a bond between two like atoms of a non-metal or metalloid to those atoms.", "The remaining notes are on the crystal's structure and ground state.", "In our tests on five chlorides and bromides, the gap in r²SCAN with a U was up to 1.5 eV too narrow. We have tested no fluoride, whose gap may be several eV too narrow.", "r²SCAN+U can choose the wrong magnetic order, or give one to a crystal that really has none."], "caution": "The crystal's structure or ground state is in some doubt; see the notes after the results.", "structure": {"cell": {"a": 5.498, "b": 10.88, "c": 9.361, "beta": 92.04}, "sites": [["Ba", "4e", 0.2308, 0.1548, 0.4758], ["Ca", "4e", 0.2253, 0.5741, 0.3648], ["Ni", "4e", 0.3043, 0.6539, 0.7025], ["F", "4e", 0.03, 0.7346, 0.773], ["F", "4e", 0.116, 0.5241, 0.1437], ["F", "4e", 0.1467, -0.0152, 0.1104], ["F", "4e", 0.2228, 0.7369, 0.5291], ["F", "4e", 0.4151, 0.1084, 0.9022], ["F", "4e", 0.3975, 0.5592, 0.858], ["F", "4e", 0.5037, 0.7093, 0.2772]], "relaxed_in": "r²SCAN+U (U = 2.4 eV on Ni)", "starting_structure": "a calculated one from the Materials Project"}, "values": {"mean_charges_e": {"Ba": 1.76, "Ca": 1.69, "Ni": 1.87, "F": -0.76}, "charges_of_unlike_sites_e": {"F1": -0.73, "F2": -0.83, "F3": -0.77, "F4": -0.74, "F5": -0.76, "F6": -0.72, "F7": -0.78}, "mean_basin_volumes_Å3": {"Ba": 23.8, "Ca": 11.6, "Ni": 7.1, "F": 13.9}}, "ground_state": {"method": "r²SCAN+U", "program": "our DFT code", "energy_above_hull_meV_per_atom": 58, "magnetic_order": "antiferromagnetic", "kind_of_order_is_decided_in_this_method": false}, "notes_on_the_results": {"notes": ["The remaining notes are on the crystal's structure and ground state.", "The crystal's relaxation moved far from the starting structure.", "Started from a learned potential's guess instead, DFT relaxes the crystal into another form, with space group P2_1/c and 13.86 Å³ per atom, which is 19 meV per atom lower, and which the energy above the hull doesn't count.", "The magnetic order is undecided, since the lowest states are too close to rank with confidence."]}, "run_times": {"this_property": ["Our DFT code, r²SCAN+U single point with Bader charges (40 atoms, 72 k-points, spin-polarised): 3.9 min on 16 vCPUs (Intel Xeon)."]}}